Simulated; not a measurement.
{"formula": "LaMgCu2", "space_group": "P6_3/mmc", "property": "shifts of the vibrations at Γ with pressure", "method": {"name": "harmonic modes at Γ, from force constants by perturbation theory in r²SCAN, in cells with 2% less and more volume, with the shape and atoms relaxed", "program": "The DFT code, with our own scripts for the modes and their slopes", "known_error": "In our only test on a metal, Sb, the slope was nearly twice the measured one, while in 14 insulators without moments, half of 62 measured slopes, all under 10 cm⁻¹ per GPa, were met within 0.4."}, "notes": ["A Grüneisen parameter is −d ln ν/d ln V, and a slope is that times the frequency over the bulk modulus, both at zero pressure and 0 K.", "In our tests, two codes' Grüneisen parameters differed by up to 0.15 for lines above 170 cm⁻¹, and mostly by up to 0.4 for those from 90 to 150, and none under 90 was compared. For a line near 90 cm⁻¹ that pressure softens fast, they were −5.9 and −4.4.", "In our tests on 20 non-magnetic metals in r²SCAN, 1.5 times the k-points along each axis changed the highest line's Grüneisen parameter by 3% or less in 18, and by 10 and 14% in the other two.", "The k-points can move a metal's low modes far: in our tests a denser mesh raised one by half in one metal, and made a large imaginary one real in another."], "caution": "Some of these results are doubtful; see the notes after them.", "values": {"highest_mode_slope_cm-1_per_GPa": 3.8, "highest_mode_gruneisen_parameter": 0.78, "least_gruneisen_parameter_of_modes_from_50_cm-1": 0.1, "modes": [{"frequency_cm-1": 58, "symmetry": "E2g", "allowed_in": "Raman", "gruneisen_parameter": 1.7, "slope_cm-1_per_GPa": 1.8, "kinetic_energy_and_motion": "La 96%"}, {"frequency_cm-1": 76, "symmetry": "E2u", "allowed_in": "neither Raman nor infrared", "gruneisen_parameter": 2.1, "slope_cm-1_per_GPa": 2.8, "kinetic_energy_and_motion": "Cu 89%"}, {"frequency_cm-1": 98, "symmetry": "B1g", "allowed_in": "neither Raman nor infrared", "gruneisen_parameter": 1.7, "slope_cm-1_per_GPa": 2.9, "kinetic_energy_and_motion": "Cu 59%, La 41%"}, {"frequency_cm-1": 102, "symmetry": "B2u", "allowed_in": "neither Raman nor infrared", "gruneisen_parameter": 0.4, "slope_cm-1_per_GPa": 0.7, "kinetic_energy_and_motion": "Cu 100%"}, {"frequency_cm-1": 104, "symmetry": "A1g", "allowed_in": "Raman", "gruneisen_parameter": 0.1, "slope_cm-1_per_GPa": 0.2, "kinetic_energy_and_motion": "Cu 100%"}, {"frequency_cm-1": 109, "symmetry": "E2g", "allowed_in": "Raman", "gruneisen_parameter": 1.3, "slope_cm-1_per_GPa": 2.5, "kinetic_energy_and_motion": "Cu 96%"}, {"frequency_cm-1": 115, "symmetry": "E1g", "allowed_in": "Raman", "gruneisen_parameter": 1.1, "slope_cm-1_per_GPa": 2.2, "kinetic_energy_and_motion": "Cu 100%"}, {"frequency_cm-1": 117, "symmetry": "E1u", "allowed_in": "infrared", "gruneisen_parameter": 2.1, "slope_cm-1_per_GPa": 4.3, "kinetic_energy_and_motion": "La 51%, Cu 47%"}, {"frequency_cm-1": 140, "symmetry": "B1g", "allowed_in": "neither Raman nor infrared", "gruneisen_parameter": 1.2, "slope_cm-1_per_GPa": 2.9, "kinetic_energy_and_motion": "La 59%, Cu 41%"}, {"frequency_cm-1": 150, "symmetry": "A2u", "allowed_in": "infrared", "gruneisen_parameter": 1.4, "slope_cm-1_per_GPa": 3.8, "kinetic_energy_and_motion": "Cu 56%, La 36%"}, {"frequency_cm-1": 154, "symmetry": "B2u", "allowed_in": "neither Raman nor infrared", "gruneisen_parameter": 0.8, "slope_cm-1_per_GPa": 2.0, "kinetic_energy_and_motion": "Mg 100%"}, {"frequency_cm-1": 184, "symmetry": "A2u", "allowed_in": "infrared", "gruneisen_parameter": 1.4, "slope_cm-1_per_GPa": 4.5, "kinetic_energy_and_motion": "Mg 84%, La 16%"}, {"frequency_cm-1": 273, "symmetry": "E2u", "allowed_in": "neither Raman nor infrared", "gruneisen_parameter": 0.75, "slope_cm-1_per_GPa": 3.6, "kinetic_energy_and_motion": "Mg 89%"}, {"frequency_cm-1": 275, "symmetry": "E1u", "allowed_in": "infrared", "gruneisen_parameter": 0.78, "slope_cm-1_per_GPa": 3.8, "kinetic_energy_and_motion": "Mg 90%"}], "bulk_modulus_GPa": 57, "percent_change_of_axes_for_1_percent_of_volume": {"a": 0.2, "c": 0.59}}, "structure": {"cell": {"a": 4.555, "c": 9.288}, "sites": [["La", "2c", "1/3", "2/3", 0.25], ["Mg", "2a", 0, 0, 0], ["Cu", "4f", "1/3", "2/3", 0.5601]], "relaxed_in": "r²SCAN", "starting_structure": "a calculated one from the Materials Project"}, "ground_state": {"method": "r²SCAN", "program": "dft", "energy_above_hull_meV_per_atom": 29, "magnetic_order": "none"}, "notes_on_the_results": {"notes": ["If it's really a metal, free electrons largely hide the infrared lines.", "Its harmonic spectrum, by frozen waves, isn't settled, since shifts of the atoms by about 0.003 Å changed the energy or the moments by more than harmonic forces allow. So its stability isn't known, and the same may have spoilt the numbers here.", "The remaining notes are on the crystal's structure and ground state.", "Learned potentials relaxed some other structures of this formula and put them higher, and DFT didn't calculate them, so one may still be lower.", "No moments are counted, by the atomic spheres and the net moment, but the run that gives the ground state's energy is spin-polarised, which the real crystal may not be. Its spin density's absolute value adds up to 0.09 μB per atom. Other results here may be for a state without spin."]}, "run_times": {"this_property": ["r²SCAN relaxation in a fixed cell, 7 runs (8 atoms, 726 k-points, spin-polarised): from 21 s (2 steps) to 37 s (3 steps) on 16 vCPUs (AMD EPYC), summing to 3.1 min.", "r²SCAN DFPT Γ-point phonons with their ground state, 3 runs (8 atoms, 726 k-points): 5.3 to 6.2 min each on 16 vCPUs (AMD EPYC), summing to 18 min.", "Together these used 5.6 vCPU-hours."]}}